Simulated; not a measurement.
{"formula": "GeV4Te8", "space_group": "F-43m", "property": "electric field gradients and quadrupole couplings", "method": {"name": "r²SCAN+rVV10", "program": "dft", "known_error": "In our tests on 74 crystals, none a known magnet or with a U, 83 quadrupole couplings lay typically 10% from the measured ones, but small ones can be far off, and in four salts with nearly degenerate d orbitals Fe's Mössbauer splittings were mostly 1.6 to 3 times too large."}, "notes": ["The gradients are for atoms at rest. Vzz is the tensor's principal value of largest size. A coupling is the size of eQVzz/h, for the isotope's tabulated quadrupole moment Q (Stone, IAEA, INDC(NDS)-0833, 2021). A site's number counts its element's sites in the structure's order.", "Spin–orbit coupling is left out, which can move the gradients at and beside Te. In our tests it moved some heavy elements' by next to nothing, and Bi's in Bi₂Se₃ by over half.", "The gradients are those of the magnetic state, whose order, uneven filling of the orbitals or slight distortion can give a site a gradient or an asymmetry that the structure's symmetry forbids. Where it makes a site's atoms differ, the largest is given. An NQR line leaves out the hyperfine field of that order, which would split it.", "The remaining notes are on the crystal's structure and ground state.", "r²SCAN+rVV10 can give a metal moments that are too large, or that the real one lacks, and can choose the wrong order."], "caution": "Some of these results are doubtful; see the notes after them.", "structure": {"cell": {"a": 11.119}, "sites": [["Ge", "4a", 0, 0, 0], ["V", "16e", 0.3918, 0.3918, 0.3918], ["Te", "16e", 0.1387, 0.1387, 0.1387], ["Te", "16e", 0.6301, 0.6301, 0.6301]], "relaxed_in": "r²SCAN+rVV10", "starting_structure": "a calculated one, made by putting other elements into a structure from the Materials Project or the Crystallography Open Database and relaxing it with the learned potential PET-OMat"}, "values": {"sites": {"Ge": {"Vzz_1e21_V_per_m2": 0.0}, "V": {"Vzz_1e21_V_per_m2": 0.87, "asymmetry": 0.0, "Vzz_axis": "along ⟨111⟩", "isotope": "51V", "quadrupole_coupling_size_MHz": 1.09, "highest_NQR_line_MHz": 0.233}, "Te1": {"Vzz_1e21_V_per_m2": 41.0, "asymmetry": 0.0}, "Te2": {"Vzz_1e21_V_per_m2": -10.8, "asymmetry": 0.0}}}, "ground_state": {"method": "r²SCAN+rVV10", "program": "dft", "energy_above_hull_meV_per_atom": 56, "magnetic_order": "ferromagnetic", "kind_of_order_is_decided_in_this_method": false}, "notes_on_the_results": {"notes": ["Among the atoms of V, Vzz lies along 4 different directions.", "By Löwdin's projections, V's d orbitals hold 3.85 electrons, and dxy + dx²−y² − (dxz + dyz)/2 − dz² is +0.01, with z along the axis of Vzz. These counts move charge from anions to cations, so they compare only between sites with like neighbours, and to about 0.03 electron. A positive imbalance makes Vzz more positive, but uneven p orbitals, which aren't counted, often outweigh it.", "At Te1 and Te2, a coarser mesh of k-points may change the gradient by up to a quarter, or by 0.04 × 10²¹ V/m² where it is small.", "The remaining notes are on the crystal's structure and ground state.", "The magnetic order is undecided, since the lowest states are too close to rank with confidence."]}, "run_times": {"this_property": ["r²SCAN+rVV10 single point with electric field gradients, 2 runs (13 atoms, spin-polarised): 42 s (7×7×7 k-mesh) and 49 s (8×8×8 k-mesh) on 16 vCPUs (AMD EPYC).", "r²SCAN+rVV10 single point (13 atoms, 8×8×8 k-mesh, spin-polarised): 53 s on 16 vCPUs (AMD EPYC).", "Together these used 38 vCPU-minutes."]}}